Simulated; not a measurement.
{"formula": "Sc2Si2O7", "space_group": "C2/m", "property": "phonon-limited carrier mobility", "of": {"carriers": "electrons"}, "method": {"name": "Iterated Boltzmann equation with all phonons and electron–phonon matrix elements in PBEsol at the structure given, dipoles and quadrupoles included, on bands that our own script fitted to HSE06's, without spin–orbit coupling", "program": "ABINIT 10.8.3, and our DFT code for HSE06's bands", "known_error": "It leaves out defects, dopants, polarons and two-phonon scattering, and in our tests ten mobilities of crystals without oxygen came out 0.7 to 3.2 times those measured, and those of KTaO₃'s and anatase's electrons, which lie in bands of d states, five and eight times."}, "notes": ["The conductivity mass is the harmonic mean over three axes.", "Values without an axis are means over directions.", "The acoustic phonons' share is that of the resistivity's mean over directions, on the coarser mesh of wavevectors.", "The remaining notes are on the crystal's structure and ground state.", "The gap in r²SCAN is typically 20 to 30% too narrow, by our tests."], "caution": "Some of these results are doubtful; see the notes after them.", "values": {"drift_mobility_300K_cm2_per_V_s": 15, "principal_drift_mobility_300K_cm2_per_V_s": [12, 15, 18], "weighted_mobility_300K_cm2_per_V_s": 39, "diffusion_coefficient_300K_cm2_per_s": 0.39, "momentum_relaxation_time_300K_fs": 16, "acoustic_branches_share_of_resistance_to_nearest_5_percent": 5, "conductivity_mass_300K_in_electron_masses": 1.9, "principal_conductivity_mass_300K_in_electron_masses": [1.6, 1.9, 2.4], "density_of_states_mass_of_all_valleys_300K_in_electron_masses": 1.9, "effective_density_of_states_300K_1e19_per_cm3": 6.6, "modelled_seebeck_coefficient_at_1e18_per_cm3_300K_microvolt_per_K": -520, "modelled_highest_power_factor_300K_microwatt_per_cm_K2": 4.0, "electronic_permittivity": 3.1, "static_permittivity": 10.2, "highest_phonon_energy_meV": 152}, "structure": {"cell": {"a": 6.514, "b": 8.499, "c": 4.688, "beta": 102.8}, "sites": [["Sc", "4g", 0, 0.3097, 0], ["Si", "4i", 0.224, 0, 0.408], ["O", "2c", 0, 0, 0.5], ["O", "4i", 0.3939, 0, 0.7205], ["O", "8j", 0.236, 0.1576, 0.2132]], "relaxed_in": "r²SCAN", "starting_structure": "a measured one from the Crystallography Open Database"}, "ground_state": {"method": "r²SCAN", "program": "our DFT code", "energy_above_hull_meV_per_atom": 0, "magnetic_order": "none"}, "notes_on_the_results": {"notes": ["The electrons lie in one valley at the zone-boundary point k = (0, 1, 0) in the cell's reciprocal vectors.", "The permittivities are PBEsol's, with its gap widened by 1.98 eV, as much as HSE06 widens it between PBEsol's edges. 1/ε∞ − 1/ε₀, together with the polar phonons' energy, sets how strongly those of long wavelength scatter. At shorter wavelengths the scattering keeps more of PBEsol's own screening.", "The Seebeck coefficient and the power factor are from a model with these carriers alone, in which the conductivity is a power of the energy, fitted to the Boltzmann equation's solution. The power factor is the highest within the doping that the model covers, at about 7 × 10¹⁹ per cm³. The model leaves out scattering by dopants, screening by their carriers, and phonon drag. In our tests on 19 samples of seven crystals, within the doping that it covers, it gave 0.3 to 1.4 times the measured Seebeck coefficients, and typically 0.8 times. It gave 1.2 to 6 times four measured power factors. Whether a crystal with so wide a gap can be doped that far isn't calculated. With a third as many wavevectors the power factor is 10% higher.", "With PBEsol's own bands (conductivity mass 2.1 mₑ) and electronic permittivity (3.6), the mobility would be about the same. With a third as many wavevectors for the carriers, the mobility is 7% higher. That is for the mean. The coarser mesh gives principal values of 13, 16 and 19."]}, "run_times": {"this_property": ["ABINIT, PBEsol search for band valleys with its ground state (11 atoms): 8.3 min on 32 vCPUs (AMD EPYC).", "ABINIT, PBEsol DFPT electron–phonon coupling with its ground state and iterative Boltzmann mobilities (11 atoms, 36-point q-mesh, k-meshes up to 16×16×16 near the band edge): 3.1 h on 60 vCPUs (Intel Xeon)."]}}